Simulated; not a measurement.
{"material": "amorphous B₆₃Ca₃₇ oxide", "nominal_atomic_percent": {"B": 27.21, "Ca": 15.98, "O": 56.8}, "how_its_cells_were_made": "The learned potential PET-MAD-S 1.6 cooled 6 melts of about 100 atoms (starting temperature 2400 to 2800 K) at 65 to 77 K/ps, with its pressure corrected to DFT's, to 45% of their starting temperature, and then to 300 K in a few ps. VASP, in r²SCAN+rVV10 without spin, then relaxed each glass's atoms and volume at 0 K. Springs kept the hot anions from pairing. So fast a quench leaves more disorder than a real glass has, and the composition may really crystallise or unmix.", "caution": "Some of these results are doubtful; see the notes after them.", "cell": "Number 4 of 6. One cell's values scatter about the glass's.", "atoms_in_the_cell": {"B": 28, "Ca": 16, "O": 58}, "structure": {"method": "A learned potential's quench, last relaxed in r²SCAN+rVV10 by our DFT code.", "cubic_cell_side_angstrom": 10.601, "positions_angstrom": {"B": [[2.65, 5.65, 8.61], [7.13, 3.97, 9.71], [1.47, 5.77, 6.48], [4.24, 5.81, 2.84], [1.27, 3.91, 9.91], [2.4, 10.15, 9.87], [2.77, 6.96, 4.54], [9.3, 8.25, 7.76], [9.66, 4.68, 10.32], [9.65, 9.08, 2.17], [10.04, 2.34, 4.01], [8.14, 3.87, 4.97], [6.73, 9.89, 0.39], [3.94, 3.09, 2.82], [6.21, 0.05, 2.73], [3.56, 7.94, 9.13], [5.83, 7.8, 9.98], [1.62, 1.12, 8.04], [8.88, 7.18, 3.59], [6.73, 6.24, 3.23], [10.16, 9.44, 5.81], [9.88, 10.48, 4.23], [7.75, 0.73, 7.34], [3.23, 9.63, 4.37], [5.57, 2.92, 7.94], [3.88, 1.24, 8.79], [10.46, 2.68, 0.72], [4.54, 6.55, 7.34]], "Ca": [[6.78, 8.6, 5.52], [5.37, 1.58, 0.55], [7.44, 5.84, 7.62], [0.82, 7.67, 10.25], [8.33, 7.04, 0.51], [2.27, 1.49, 5.25], [4.91, 4.58, 5.26], [4.53, 5.16, 0.16], [9.53, 10.57, 9.92], [3.8, 8.79, 1.75], [2.15, 8.84, 6.83], [1.68, 0.96, 1.88], [7.59, 3.45, 2.21], [0.7, 4.85, 3.72], [10.06, 3.3, 7.27], [5.82, 1.49, 4.91]], "O": [[6.49, 3.58, 0.21], [3.82, 5.42, 7.73], [3.0, 1.36, 7.76], [9.55, 8.26, 9.07], [8.68, 1.28, 7.99], [2.52, 8.97, 9.0], [2.97, 6.67, 9.6], [7.32, 0.36, 10.52], [8.66, 8.24, 2.7], [2.98, 10.38, 3.29], [10.4, 8.79, 6.97], [9.02, 9.55, 5.06], [5.0, 2.05, 8.89], [6.87, 8.63, 10.42], [6.13, 6.55, 9.62], [3.48, 10.12, 5.6], [3.65, 0.43, 9.84], [10.16, 5.88, 0.18], [3.21, 8.19, 4.14], [6.48, 1.38, 2.61], [6.52, 3.81, 8.45], [9.49, 3.65, 0.8], [6.82, 0.2, 6.67], [6.05, 10.0, 3.89], [3.64, 2.27, 1.79], [1.51, 6.12, 7.82], [1.03, 4.63, 5.97], [9.3, 3.55, 4.09], [5.57, 6.45, 6.48], [7.19, 5.75, 2.06], [0.04, 4.1, 9.29], [0.81, 1.6, 7.12], [5.42, 6.25, 3.64], [8.19, 7.86, 7.14], [0.52, 10.2, 5.17], [8.42, 4.33, 6.19], [3.94, 6.58, 1.74], [6.93, 3.65, 4.42], [9.92, 8.9, 0.88], [7.64, 6.78, 4.17], [4.44, 4.38, 2.45], [1.95, 6.87, 5.65], [5.28, 2.85, 6.66], [3.09, 5.8, 3.91], [4.59, 8.37, 10.05], [10.23, 1.41, 0.91], [2.44, 4.41, 9.43], [3.89, 2.77, 4.16], [4.1, 7.79, 7.76], [10.05, 6.62, 3.79], [5.87, 9.93, 1.52], [10.21, 10.08, 2.92], [1.2, 3.13, 0.45], [8.32, 4.71, 9.59], [1.3, 0.37, 9.16], [9.37, 1.21, 4.36], [0.74, 2.43, 3.67], [2.09, 9.74, 0.56]]}}, "density": {"method": "The volume that VASP's r²SCAN+rVV10 gave after the learned potential's quench.", "known_error": "It was 4% from the measured density (root mean square) in 45 oxide glasses and dense films.", "g_per_cm3": 2.61}, "thermal_conductivity": {"method": "Calculated by the harmonic theory of Allen and Feldman, in r²SCAN+rVV10 without spin, by our plane-wave PAW DFT code. That relaxed the cell's atoms again at its volume, to 0.003 eV/Å, and found its force constants by perturbation theory, at 500 eV and Γ. They were interpolated to 4×4×4 wavevectors, with the long-ranged forces of the Born charges. A mode's diffusivity sums its couplings to the others by the heat flux, and we gave that sum's delta function a Gaussian's standard deviation of 1.5 meV, which is four spacings of the lower half of the modes. The modes have Bose–Einstein statistics, and the structure is frozen at every temperature. Anharmonicity, the long free paths of sound waves, any electrons' heat and a film's interfaces are left out.", "known_error": "It usually reads low, and it failed its check on films. For about 55 bulk oxide glasses at room temperature, it gave a median 0.8 of the measured value, and 0.65 to 1.1 for eight in ten. About a quarter of those were measured as diffusivities, which we multiplied by our own heat capacities. For 19 oxide and nitride films the median was 0.8 too, but that range was 0.5 to 1.6, and it predicted the changes between one laboratory's films no better than assuming none. In–Zn and In–Ga–Zn oxides read 0.45 to 0.75, and no oxide of Hf or Zr could be checked. Other temperatures are nearly unchecked, and the cold values can be much lower still, as Si₃N₄'s was at 100 K.", "at_300_k_w_per_m_k": 0.718, "along_x_y_and_z_at_300_k_w_per_m_k": [0.67, 0.76, 0.723], "by_temperature_w_per_m_k": {"100 K": 0.423, "150 K": 0.55, "200 K": 0.627, "250 K": 0.679, "300 K": 0.718, "400 K": 0.773, "500 K": 0.81, "600 K": 0.836}}, "dielectric_response": {"method": "Perturbation theory in r²SCAN+rVV10 by our DFT code, on a shifted 2×2×2 mesh, with the ions' part from the harmonic modes at Γ. One soft mode can dominate that part in a cell.", "known_error": "These weren't themselves checked against measurements. In 356 oxide cells both constants were a median 2% above those of a method in VASP, whose static constant erred by about 25% against measured oxides. That one was 1.6 to 1.8 times too high for five of nine films with much La or Zr, and only 0.4 to 0.6 of the four highest measured constants, those of Nb₂O₅, SrTa₂O₆, LaLuO₃ and a bismuth borate.", "electronic_dielectric_constant": 2.65, "static_dielectric_constant": 7.61, "mean_born_charges_e": {"B": 2.13, "Ca": 2.39, "O": -1.69}}, "notes_on_the_results": {"caution": ["In this cell, as last relaxed in r²SCAN+rVV10 by our DFT code, boron has only two neighbours within 2 Å at 1 of 28 sites. The learned potential's fast quench often leaves such atoms, which a real glass needn't have. In r²SCAN+rVV10, cells with them typically have a harmonic mode at 1,800 to 2,100 cm⁻¹, which cells without them lack."]}, "run_times": ["r²SCAN+rVV10 relaxation, perturbation theory with a field and Allen–Feldman sums in our DFT code (102 atoms): 372 s on 16 vCPUs (AMD EPYC)."]}